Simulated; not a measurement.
{"formula": "YCuMgSe3", "space_group": "Cmcm", "property": "relaxed structure and formation energy", "method": {"name": "r²SCAN", "program": "dft", "known_error": "On compounds other than oxides and halides in our tests, it missed measured formation enthalpies by 0.06 eV per atom and volumes by 1.6% on average. Its competing phases and elements may have used any of our builds. Put on one zero, their energies agreed within 0.13 meV per atom in nine of ten, but about one magnetic run in fifty ended in another state."}, "notes": ["A learned potential took the relaxation's first steps, and DFT finished it. No distortion of lower symmetry was looked for, except any that an order of spins or orbitals brings, so the crystal may be unstable against one.", "The hull is built from a list of measured and predicted phases of these elements, in the same method. Most of those were relaxed by a learned potential and then loosely by DFT, which in a few left the potential's cell as it was.", "In our tests the cohesive energies of 22 transition metals missed by 0.4 eV per atom on average, and a compound carries its elements' errors in proportion.", "A label such as Se1 counts that element's sites, in the structure's order.", "Our list of phases has no other structure of this formula, so none was compared.", "r²SCAN puts Cu's and Ag's filled d levels too high, so such a compound's gap is typically 0.6 to 1.1 eV too narrow, and can close."], "structure": {"cell": {"a": 3.85, "b": 12.762, "c": 10.687}, "sites": [["Y", "4a", 0, 0, 0], ["Cu", "4c", 0, 0.4804, 0.25], ["Mg", "4c", 0, 0.7684, 0.25], ["Se", "4c", 0, 0.1018, 0.25], ["Se", "8f", 0, 0.3532, 0.082]], "relaxed_in": "r²SCAN", "before_relaxation": {"source": "a calculated one from the Open Quantum Materials Database", "space_group": "Cmcm", "cell": {"a": 3.852, "b": 12.803, "c": 10.676}, "sites": [["Y", "4a", 0, 0, 0], ["Cu", "4c", 0, 0.4778, 0.25], ["Mg", "4c", 0, 0.769, 0.25], ["Se", "4c", 0, 0.102, 0.25], ["Se", "8f", 0, 0.3509, 0.0801]]}}, "values": {"formation_energy_eV_per_atom": -1.343, "energy_above_hull_meV_per_atom": 104, "cohesive_energy_eV_per_atom": 4.23, "band_gap_eV": 1.34, "gap_is_direct": false, "least_direct_gap_eV": 1.39, "density_g_per_cm3": 5.23, "volume_Å3_per_atom": 21.88, "magnetic_order": "none", "dimensions_of_bonding": 3, "is_polar": false, "nearest_neighbours_Å": {"Cu–Se": 2.42, "Y–Se": 2.83, "Mg–Se": 2.85}, "neighbours": {"Y": "6 Se (4 at 2.83 and 2 at 2.97 Å) and 4 Cu at 3.30 Å [YSe₆ octahedron, angles 86 to 94°]", "Cu": "4 Se (2 at 2.42 and 2 at 2.47 Å) and 4 Y at 3.30 Å [CuSe₄ tetrahedron, angles 96 to 115°]", "Mg": "6 Se (4 at 2.85 and 2 at 2.87 Å) [MgSe₆ trigonal prism]", "Se1": "2 Cu at 2.47 Å (102° apart), 2 Mg at 2.87 Å and 2 Y at 2.97 Å", "Se2": "1 Cu at 2.42 Å, 2 Y at 2.83 Å and 2 Mg at 2.85 Å"}, "shortest_distances_of_other_pairs_Å": {"Cu–Mg": 3.32, "Y–Y": 3.85, "Cu–Cu": 3.85, "Mg–Mg": 3.85, "Y–Mg": 3.98}, "lowest_mixture_of_other_formulas": [{"formula": "Y2Se3", "space_group": "Fddd", "share_of_atoms": 0.417, "formation_energy_eV_per_atom": -2.198, "structure_is_from": "the Materials Project"}, {"formula": "MgSe", "space_group": "P6_3mc", "share_of_atoms": 0.333, "formation_energy_eV_per_atom": -1.473, "structure_is_from": "the Materials Project"}, {"formula": "Cu3Se2", "space_group": "P-42_1m", "share_of_atoms": 0.208, "formation_energy_eV_per_atom": -0.191, "structure_is_from": "the Materials Project"}, {"formula": "Cu", "share_of_atoms": 0.042}], "energy_above_that_mixture_meV_per_atom": 104}, "notes_on_the_results": {"notes": ["Through its 6 Se, Y shares edges with 2 Y, 4 Cu and 2 Mg, and corners with 2 Y (Y–Se–Y 128°) and 8 Mg. Through its 4 Se, Cu shares edges with 4 Y and 3 Mg, and corners with 2 Cu (Cu–Se–Cu 102°) and 2 Mg. Through its 6 Se, Mg shares faces with 2 Mg, edges with 2 Y and 3 Cu, and corners with 8 Y and 2 Cu.", "The formation energy is relative to hcp Y (ferromagnetic in r²SCAN, unlike the real metal; the moments lower that metal by about 40 meV per Y atom), fcc Cu, hcp Mg and trigonal Se.", "The MgSe in the mixture lies 11 meV per atom below a measured form, which is in space group Fm-3m (COD 9008673).", "No moments survive from a start with parallel spins.", "The band gap is indirect, from Γ to a point near k = (0, 0.83, 0). The least direct gap lies at the zone-boundary point k = (0, 1, 0). Here k is in the reciprocal axes of the conventional cell."]}, "run_times": {"relaxation_and_ground_state": ["The learned potential PET-MAD, first guess at the structure, which DFT may not use (12 atoms): 11 s on 4 vCPUs (AMD EPYC).", "r²SCAN single point, 2 runs (12 atoms): 26 s (180 k-points) and 27 s (48 k-points, spin-polarised) on 4 vCPUs (AMD EPYC).", "r²SCAN relaxation (12 atoms, 48 k-points, 5 steps): 20 s on 4 vCPUs (Intel Xeon).", "r²SCAN single point with band energies, 2 runs (12 atoms, 48 k-points): 9 s (bands at 8 k-points) and 20 s (bands at 50 k-points) on 4 vCPUs.", "Together these used 7.5 vCPU-minutes."]}}